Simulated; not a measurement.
{"formula": "Mg2ZnO3", "space_group": "P-3m1", "property": "surface energy and band edges", "of": {"face": "(1 0 -1 2)", "termination": "Mg2ZnO3, with Mg2ZnO3 at 2.11 Å beneath it as cut"}, "method": {"name": "r²SCAN on a slab, with HSE06 for the band edges that are marked so", "program": "dft", "known_error": "In our tests on ten faces, ionisation energies were on average 0.4 eV off in HSE06 and 0.8 in r²SCAN, and up to 1.1 and 1.7 too low (MgO), and seven faces' affinities 0.3 and 0.4 eV off on average, and up to 0.9 and 1.2; the surface energy is untested."}, "notes": ["The band edges are the crystal's own, and leave out the face's states in the gap.", "The cut breaks 14.9 Mg–O (2.10 to 2.11 Å) and 7.5 Zn–O (2.13 Å) bonds per nm², for the two new faces together.", "The slab is bare and stoichiometric. A learned potential (PET-OMat) chose its cut and starting positions, from which r²SCAN relaxed it, with its middle held. A reconstruction may have been missed.", "The remaining notes are on the crystal's structure and ground state.", "The gap in r²SCAN is typically 20 to 30% too narrow, by our tests."], "caution": "The crystal's structure or ground state is in some doubt; see the notes after the results.", "structure": {"cell": {"a": 2.991, "c": 7.307}, "sites": [["Mg", "2d", "1/3", "2/3", 0.3341], ["Zn", "1a", 0, 0, 0], ["O", "1b", 0, 0, 0.5], ["O", "2d", "1/3", "2/3", 0.8283]], "relaxed_in": "r²SCAN", "starting_structure": "a calculated one from the Materials Project", "slab": {"atoms": 48, "thickness_A": 16.9, "surface_cell": {"a": 2.99, "b": 8.96, "gamma": 90.0}}}, "values": {"surface_energy_J_per_m2": 1.0, "ionisation_energy_eV": 5.3, "electron_affinity_eV": 1.41, "ionisation_energy_hse06_eV": 6.03, "electron_affinity_hse06_eV": 1.06, "gap_at_face_eV": 3.43, "empty_surface_states_below_conduction_bottom_eV": 0.47, "tensile_surface_stress_averaged_over_directions_N_per_m": 3.8, "outer_atoms_move_out_from_slab_middle_A": {"O": 0.02, "Mg": -0.03, "Zn": -0.02}}, "ground_state": {"method": "r²SCAN", "program": "dft", "energy_above_hull_meV_per_atom": 34, "magnetic_order": "none"}, "notes_on_the_results": {"notes": ["The remaining notes are on the crystal's structure and ground state.", "Learned potentials relaxed some other structures of this formula and put them higher, and DFT didn't calculate them, so one may still be lower."]}, "run_times": {"this_property": ["The learned potential PET-OMat, first guess at the structure, which DFT may not use (6 atoms): 8 s on 4 vCPUs (Intel Xeon).", "The learned potential PET-OMat, screening and relaxations of candidate slabs, 3 runs (at most 128 atoms): from 56 s (1 face) to 3.5 min (13 faces) on 16 vCPUs (AMD EPYC), summing to 5.6 min.", "r²SCAN relaxation in a fixed cell (30 atoms, 12 k-points, cell with vacuum, 4 steps): 21 s on 4 vCPUs (AMD EPYC).", "r²SCAN single point, 2 runs: 6 s (6 atoms, 252 k-points) and 21 s (30 atoms, 21 k-points, cell with vacuum) on 4 vCPUs (AMD EPYC).", "r²SCAN relaxation in a fixed cell, 5 runs (cell with vacuum): from 12 s (30 atoms, 18 k-points, 5 steps) to 43 s (96 atoms, 9 k-points, 5 steps) on 16 vCPUs (AMD EPYC), summing to 1.9 min.", "r²SCAN single point, 5 runs (cell with vacuum): from 9 s (60 atoms, 6 k-points) to 34 s (96 atoms, 12 k-points) on 16 vCPUs (AMD EPYC), summing to 87 s.", "r²SCAN single point, 5 runs: from 8 s (6 atoms, 210 k-points) to 19 s (30 atoms, 21 k-points, cell with vacuum) on 4 vCPUs (AMD EPYC), summing to 70 s.", "r²SCAN single point with band energies, 3 runs (cell with vacuum): from 22 s (42 atoms, 21 k-points, bands at 34 k-points) to 81 s (96 atoms, 12 k-points, bands at 29 k-points) on 16 vCPUs (AMD EPYC), summing to 2.2 min.", "r²SCAN single point with band energies (6 atoms, 147 k-points, bands at 1 k-point): 5 s on 4 vCPUs (AMD EPYC).", "HSE06 single point with band energies (6 atoms, 147 k-points, bands at 3 k-points): 8 s on 16 vCPUs (Intel Xeon).", "HSE06 single point, 3 runs (cell with vacuum): from 19 s (30 atoms, 10 k-points) to 89 s (60 atoms, 6 k-points) on 16 vCPUs (AMD EPYC), summing to 2.3 min.", "Together these used 3.8 vCPU-hours.", "These runs were for 3 cuts of its faces together."]}}